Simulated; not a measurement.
{"material": "amorphous SiO₂/largely crystalline HfO₂ with an oxide layer of 50% Gd and 50% Sc, at 3.6×10¹⁴ cations/cm²", "family": "thinner and thicker dipole layers between amorphous silica and largely crystalline hafnia", "design": {"dopant": "Gd", "codopant": "Sc", "share": 50, "cations": 4}, "added_cations_1e14_per_cm2": {"Gd": 1.81, "Sc": 1.81}, "method": "Learned potentials made this structure. NEP89 quenched the two films, and PET-MAD relaxed them, and then, with every mass set to 25 u, melted the middle of the stack at 5000 K, held it at 3200 K for 4.5 ps, cooled it to 1400 K in 9 ps and then to 100 K, and relaxed it. r²SCAN in VASP at 420 eV (PAW, Γ point, dipole correction) then relaxed it for up to 12 steps, towards 0.12 eV/Å. Atoms tagged 0 stayed where the potentials put them, and those tagged 2 moved as one body. A threshold shift is the vacuum step of a blank, which is the same stack with a layer of HfO₂, less this stack's. The learned potential is poor for open 4f shells, so it melted Y in place of Gd, and only the DFT relaxation tells the two apart. There Gd is trivalent, with its 4f electrons held in the core, so their levels are left out of the gap. Our DFT code has no PAW file of Eu, Gd or Yb with 4f in the core, so VASP calculated these cells. The undoped ones are our DFT code's. The blank's layer has as many cations as this one. What HSE06 adds to the blank is taken from a blank with eight. No cell was tested for whether bonds still join the silica to the hafnia.", "check_against_measurements": "At this dose the method failed its check. With La, Al and Y, mean shifts from the blank were 0.165 V off, where predicting no shift gives 0.166, though the three came out in the measured order. From the stack with no layer, which wasn't the check's zero, they were 0.05 V off. The measured values were interpolated or scaled from other doses, and the other elements and quantities are unchecked at this one. Measured with Gd alone, in other stacks: about −0.35 V from a cap of unknown dose, though +0.11 V without the gate's silicon overlayer (Caraveo-Frescas et al., Applied Physics Letters, 2012). Measured with Sc alone, in other stacks: −0.05 V for a whole film of its oxide, with fixed charge taken out (Adachi et al., ECS Transactions 11(4), 157, 2007).", "limits": "There is no silicon channel, gate metal or fixed charge, and the layer was put at the interface by hand. The potentials have no explicit long-range electrostatics. PET-MAD's energies favour large dipoles more than r²SCAN's do, so it probably exaggerates differences between layers. The slab's free faces can set its gap. The melt's height is fixed by an assumed volume for each oxide, which the added thickness mostly repeats.", "note": "This is one small glass. Its step scatters from glass to glass by 0.6 to 1.2 V, depending on the layer, so only the mean of many is a prediction. A state's shares are of its weight inside VASP's PAW spheres, and another division would give other shares.", "zero_of_the_shifts": "The blank only adds HfO₂ to HfO₂, which should shift nothing, yet its vacuum step lies 0.21 ± 0.05 V from that of the stack with no layer, for an unknown cause. So the zero of these shifts is unsure by about that much, and those from the blank were mostly more negative than the measured ones. This layer's mean shift is negative from the blank and positive from the stack with no layer, so the calculation doesn't show which way it moves a threshold.", "threshold_shift_of_all_cells_V": {"mean": -0.132, "standard_error": 0.083, "cells": 128, "mean_from_the_stack_with_no_layer": 0.081}, "r2SCAN": {"vacuum_step_hafnia_less_silica_eV": -1.657, "slab_gap_eV": 4.177, "highest_filled_state_shares": {"Si": 0.01, "O": 0.94, "Hf": 0.04, "Sc": 0.0, "Gd": 0.01}, "lowest_empty_state_shares": {"Si": 0.0, "O": 0.14, "Hf": 0.85, "Sc": 0.0, "Gd": 0.0}, "threshold_shift_V": 0.112, "largest_force_left_eV_per_angstrom": 0.256, "dopants": {"Gd": {"effective_coordination_number": 5.31, "oxygen_bond_angstrom": 2.28, "share_of_its_oxygens_on_Si": 0.58, "share_of_its_oxygens_on_Hf": 0.58}, "Sc": {"effective_coordination_number": 4.86, "oxygen_bond_angstrom": 2.098, "share_of_its_oxygens_on_Si": 0.38, "share_of_its_oxygens_on_Hf": 0.75}}, "Si_O_Si_bridges": 43, "oxygens_on_one_Si": 10, "O_O_bonds": 0}, "structure_from_the_learned_potentials": {"cell_angstrom": [10.5, 10.5, 28.0], "elements": "Si O Si Si Si O O O O Si O O Si O O O O O Si O O Si O O Si Si O Si O Si O O O O Si O O Si O Si O O O Si Si O Si Si Si O Si O O O Si O O O O O O O O Si O O O O O Si O O O Hf Hf Hf Hf Hf Hf O Hf O Hf O O O O O Hf Hf O O O O Hf O O O Hf O O O O O Hf O O O O Hf Hf Hf Hf O O O O O O O O Hf O Hf O O O Hf O O O O Hf O O O O Hf O Hf O O Hf O Sc Gd Gd O O O O O Sc O", "tags": "1111011000111011111000110010011000100100011110010011110001100100001101111212212111112121222112222111121212112122121122111121122111221122222212221111111111", "positions_angstrom": [[8.576, 8.534, 12.319], [10.237, 2.034, 12.125], [5.814, 8.858, 11.12], [2.626, 7.866, 9.539], [8.864, 7.868, 6.549], [2.094, 0.871, 11.998], [1.892, 7.478, 10.94], [5.533, 2.681, 6.886], [7.373, 4.471, 6.246], [2.384, 2.802, 9.102], [2.459, 8.892, 13.017], [9.008, 3.723, 10.571], [4.768, 6.127, 11.896], [10.433, 10.126, 8.777], [5.17, 10.318, 10.811], [8.764, 1.196, 10.018], [8.946, 8.195, 10.754], [3.386, 1.658, 9.797], [7.958, 7.546, 9.603], [9.747, 3.645, 5.598], [7.304, 3.575, 8.691], [9.928, 2.061, 5.978], [5.854, 5.818, 12.995], [8.639, 7.224, 13.299], [4.35, 5.27, 9.006], [6.373, 3.944, 7.397], [3.196, 9.394, 9.532], [0.784, 9.171, 7.765], [3.167, 4.187, 8.887], [2.166, 7.362, 12.527], [1.972, 3.396, 12.773], [6.188, 0.344, 5.868], [8.029, 0.079, 7.713], [1.421, 7.861, 8.451], [1.306, 2.328, 11.803], [2.064, 2.247, 7.639], [4.922, 0.519, 8.22], [7.235, 1.857, 13.913], [10.311, 8.581, 6.628], [8.949, 4.845, 6.379], [3.718, 6.763, 9.086], [3.283, 6.132, 12.686], [6.942, 8.855, 12.309], [8.496, 4.524, 9.27], [4.131, 0.235, 9.598], [1.906, 10.106, 7.082], [2.13, 1.106, 6.505], [8.881, 2.246, 11.268], [5.07, 1.144, 6.72], [5.334, 5.141, 7.738], [5.023, 10.26, 14.828], [4.715, 7.734, 11.488], [6.306, 0.53, 14.174], [7.949, 5.944, 9.822], [7.746, 10.481, 6.107], [3.649, 1.097, 5.922], [9.071, 6.394, 5.874], [4.927, 5.179, 10.559], [6.292, 3.034, 14.513], [9.815, 1.931, 7.607], [0.899, 1.515, 5.507], [8.614, 1.701, 14.8], [9.45, 4.824, 7.936], [9.256, 0.728, 8.546], [8.181, 7.773, 8.034], [7.981, 8.925, 5.668], [9.317, 9.7, 13.121], [7.651, 2.072, 12.333], [8.751, 1.072, 5.39], [2.304, 10.456, 13.299], [6.534, 8.277, 9.799], [1.242, 2.848, 10.231], [1.277, 3.041, 15.62], [7.055, 9.167, 22.181], [2.041, 1.254, 15.961], [8.805, 6.583, 21.082], [5.302, 1.331, 21.079], [4.112, 9.89, 18.218], [5.303, 6.58, 21.083], [5.016, 1.186, 18.967], [7.254, 4.601, 18.412], [5.943, 6.474, 18.82], [6.998, 0.608, 18.251], [3.634, 2.317, 16.78], [1.802, 10.462, 22.55], [3.435, 7.915, 17.683], [0.058, 5.174, 20.602], [4.876, 4.2, 18.297], [0.054, 9.17, 22.181], [1.803, 6.581, 21.086], [0.05, 10.423, 20.597], [10.433, 8.956, 18.325], [1.873, 1.378, 18.992], [3.552, 10.418, 20.595], [0.054, 3.917, 22.183], [7.055, 2.444, 20.791], [1.801, 2.768, 22.607], [4.966, 10.492, 16.455], [5.379, 3.455, 16.203], [3.946, 4.996, 15.817], [0.02, 1.077, 16.595], [8.805, 8.018, 22.609], [0.639, 6.229, 16.618], [5.303, 10.46, 22.552], [7.362, 7.868, 17.683], [0.055, 7.7, 20.791], [2.186, 10.085, 17.215], [8.274, 7.224, 15.971], [8.802, 10.46, 22.556], [3.319, 3.004, 18.68], [8.805, 1.332, 21.081], [3.554, 9.167, 22.18], [9.908, 6.778, 14.895], [1.803, 8.021, 22.61], [6.794, 2.541, 17.485], [1.059, 6.728, 13.526], [7.056, 10.417, 20.596], [3.553, 7.693, 20.794], [6.559, 5.071, 16.633], [7.944, 9.786, 17.098], [1.724, 4.035, 18.407], [4.601, 6.263, 17.333], [0.053, 2.451, 20.788], [1.341, 8.056, 17.328], [10.013, 4.766, 14.744], [7.054, 7.694, 20.792], [8.8, 5.209, 22.553], [0.193, 5.273, 18.41], [8.633, 6.338, 18.792], [8.821, 1.156, 18.98], [5.304, 2.768, 22.606], [3.55, 5.166, 20.6], [0.128, 0.356, 18.485], [5.807, 7.525, 16.454], [7.051, 5.168, 20.598], [3.553, 2.444, 20.792], [5.302, 5.209, 22.555], [3.552, 3.916, 22.183], [8.805, 2.768, 22.609], [1.801, 1.333, 21.078], [5.006, 8.783, 14.302], [5.304, 8.019, 22.606], [7.054, 3.915, 22.181], [1.803, 5.21, 22.562], [9.722, 10.282, 14.987], [6.545, 7.273, 14.362], [1.954, 4.729, 14.381], [1.472, 6.748, 18.97], [9.159, 4.017, 17.685], [0.216, 8.579, 15.592], [5.929, 9.22, 18.577], [3.533, 0.493, 14.341], [9.746, 3.142, 15.844], [1.116, 0.36, 14.344]]}, "structure_after_r2SCAN": {"cell_angstrom": [10.5, 10.5, 28.0], "elements": "Si O Si Si Si O O O O Si O O Si O O O O O Si O O Si O O Si Si O Si O Si O O O O Si O O Si O Si O O O Si Si O Si Si Si O Si O O O Si O O O O O O O O Si O O O O O Si O O O Hf Hf Hf Hf Hf Hf O Hf O Hf O O O O O Hf Hf O O O O Hf O O O Hf O O O O O Hf O O O O Hf Hf Hf Hf O O O O O O O O Hf O Hf O O O Hf O O O O Hf O O O O Hf O Hf O O Hf O Sc Gd Gd O O O O O Sc O", "tags": "1111011000111011111000110010011000100100011110010011110001100100001101111212212111112121222112222111121212112122121122111121122111221122222212221111111111", "positions_angstrom": [[8.608, 8.578, 12.231], [10.242, 2.061, 12.121], [5.806, 8.847, 11.098], [2.635, 7.873, 9.514], [8.864, 7.868, 6.549], [2.049, 0.799, 11.881], [1.893, 7.467, 10.897], [5.533, 2.681, 6.886], [7.373, 4.471, 6.246], [2.384, 2.802, 9.102], [2.442, 8.857, 12.99], [9.054, 3.741, 10.541], [4.786, 6.091, 11.868], [10.433, 10.126, 8.777], [5.16, 10.309, 10.81], [8.78, 1.204, 10.007], [8.955, 8.249, 10.668], [3.402, 1.673, 9.796], [7.944, 7.546, 9.584], [9.747, 3.645, 5.598], [7.304, 3.575, 8.691], [9.928, 2.061, 5.978], [5.865, 5.74, 12.959], [8.711, 7.243, 13.165], [4.35, 5.27, 9.006], [6.373, 3.944, 7.397], [3.199, 9.401, 9.521], [0.784, 9.171, 7.765], [3.167, 4.187, 8.887], [2.18, 7.339, 12.467], [2.046, 3.304, 12.752], [6.188, 0.344, 5.868], [8.029, 0.079, 7.713], [1.421, 7.861, 8.451], [1.315, 2.289, 11.771], [2.064, 2.247, 7.639], [4.922, 0.519, 8.22], [7.218, 1.863, 13.777], [10.311, 8.581, 6.628], [8.949, 4.845, 6.379], [3.718, 6.763, 9.086], [3.292, 6.107, 12.626], [6.962, 8.842, 12.257], [8.497, 4.535, 9.264], [4.131, 0.244, 9.597], [1.906, 10.106, 7.082], [2.13, 1.106, 6.505], [8.909, 2.27, 11.229], [5.07, 1.144, 6.72], [5.334, 5.141, 7.738], [5.016, 10.285, 14.663], [4.735, 7.706, 11.49], [6.278, 0.548, 13.983], [7.944, 5.95, 9.824], [7.746, 10.481, 6.107], [3.649, 1.097, 5.922], [9.071, 6.394, 5.874], [4.95, 5.158, 10.534], [6.283, 3.058, 14.346], [9.815, 1.931, 7.607], [0.899, 1.515, 5.507], [8.572, 1.702, 14.687], [9.45, 4.824, 7.936], [9.256, 0.728, 8.546], [8.181, 7.773, 8.034], [7.981, 8.925, 5.668], [9.3, 9.76, 13.039], [7.639, 2.106, 12.223], [8.751, 1.072, 5.39], [2.272, 10.428, 13.209], [6.508, 8.254, 9.775], [1.231, 2.837, 10.214], [1.259, 3.073, 15.567], [7.156, 9.224, 21.921], [2.067, 1.306, 15.798], [8.906, 6.64, 20.822], [5.404, 1.389, 20.819], [4.188, 9.938, 18.021], [5.404, 6.638, 20.823], [5.107, 1.266, 18.723], [7.342, 4.66, 18.204], [6.001, 6.545, 18.638], [7.082, 0.677, 17.984], [3.702, 2.396, 16.533], [1.903, 10.519, 22.29], [3.518, 7.997, 17.46], [0.159, 5.232, 20.343], [4.978, 4.238, 18.095], [0.156, 9.227, 21.922], [1.904, 6.639, 20.826], [0.152, 10.481, 20.338], [10.498, 8.978, 18.077], [1.966, 1.449, 18.74], [3.653, 10.476, 20.335], [0.155, 3.975, 21.924], [7.156, 2.502, 20.532], [1.903, 2.825, 22.347], [5.016, 10.559, 16.282], [5.432, 3.539, 16.017], [4.007, 5.083, 15.674], [0.036, 1.102, 16.433], [8.906, 8.076, 22.349], [0.792, 6.232, 16.383], [5.404, 10.517, 22.292], [7.43, 7.93, 17.51], [0.156, 7.757, 20.532], [2.225, 10.136, 17.042], [8.344, 7.27, 15.831], [8.903, 10.518, 22.296], [3.425, 3.039, 18.443], [8.906, 1.389, 20.821], [3.655, 9.225, 21.92], [9.943, 6.766, 14.751], [1.905, 8.079, 22.35], [6.897, 2.615, 17.254], [1.053, 6.675, 13.412], [7.157, 10.475, 20.336], [3.654, 7.751, 20.534], [6.627, 5.146, 16.445], [8.023, 9.847, 16.813], [1.847, 4.108, 18.222], [4.669, 6.33, 17.17], [0.154, 2.509, 20.529], [1.424, 8.099, 17.091], [9.976, 4.763, 14.636], [7.156, 7.752, 20.532], [8.902, 5.267, 22.293], [0.316, 5.311, 18.178], [8.705, 6.413, 18.577], [8.905, 1.169, 18.736], [5.405, 2.825, 22.346], [3.651, 5.224, 20.34], [0.224, 0.366, 18.268], [5.874, 7.59, 16.314], [7.152, 5.226, 20.338], [3.654, 2.502, 20.532], [5.403, 5.266, 22.296], [3.654, 3.974, 21.923], [8.906, 2.826, 22.349], [1.902, 1.391, 20.818], [5.0, 8.793, 14.18], [5.405, 8.076, 22.346], [7.155, 3.973, 21.921], [1.905, 5.268, 22.302], [9.684, 10.291, 14.932], [6.59, 7.284, 14.226], [2.006, 4.734, 14.33], [1.567, 6.808, 18.728], [9.245, 4.071, 17.558], [0.277, 8.568, 15.401], [6.021, 9.313, 18.352], [3.522, 0.495, 14.204], [9.72, 3.123, 15.717], [1.106, 0.39, 14.244]]}, "run_times": ["melt and quench of 2 cells with the learned potential PET-MAD, 64 runs (154 atoms): 2,725 to 5,747 s each on 4 vCPUs (AMD EPYC, Intel Xeon).", "r²SCAN relaxation in VASP, 128 runs (154 atoms): 889 to 4,118 s each on 16 vCPUs (AMD EPYC, Intel Xeon).", "HSE06 single point in VASP, 4 runs (154 atoms): 1,072 to 1,148 s each on 16 vCPUs (AMD EPYC, Intel Xeon)."]}